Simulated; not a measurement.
{"formula": "ZrO2", "space_group": "Pca2_1", "property": "a dopant's or impurity's charge states, levels and formation energy", "of": {"defect": "Li on Zr's site"}, "series": ["Guests on Zr's site in ZrO2 (Pca2_1)", "Li on Zr's site in different crystals"], "results": {"r²SCAN": {"method": {"name": "r²SCAN supercell at one k-point, searched from several starting structures in PBEsol, corrected for its size, and set against HSE06's band edges, with the energies of the states that are stable or nearly so from a larger supercell of 192 atoms", "program": "VASP 6.6.1 for the supercells and the alignment of the band edges, and our DFT code for the host's permittivities, gap in HSE06 and competing phases, with our own scripts for the search, the relaxations and the size correction", "known_error": "As it's run here, against 16 measured levels of s and p elements on a site (12 in Si or Ge), this method was 0.09 eV off on average, or 7% of the gap (34% at worst), where guessing mid-gap is 31% off. That passed our mark. It gave no value for 2 more. The tests of the method as it's run here weren't blind: the calculation, and our rules for which values count, were refined after results on those cases had been seen, though nothing was fitted to them. Formation energies were checked only for 8 interstitial 3d metals in Si, and were 0.43 eV (16%) from measured ones on average, and mostly too low.", "formation_energies": "They are VASP's, all lowered by 0.02 eV, which is our DFT code's difference from it on single points at a charge of −3, each with its own elements. That is because VASP's PAW files here are lighter. At a charge of +2 the shifted energy still lies about 0.11 eV above our DFT code's."}, "values": {"host_band_gap_in_HSE06_eV": 5.5, "stable_charges": [2, 1, 0, -1, -3], "transition_levels": [{"charges": "+2/+1", "above_valence_band_eV": 0.91, "below_conduction_band_eV": 4.59}, {"charges": "+1/0", "above_valence_band_eV": 1.07, "below_conduction_band_eV": 4.43}, {"charges": "0/-1", "above_valence_band_eV": 1.12, "below_conduction_band_eV": 4.38}, {"charges": "-1/-3", "above_valence_band_eV": 1.61, "below_conduction_band_eV": 3.89}], "formation_energy_with_fermi_level_at_valence_band_top_eV": {"+2": 2.52, "+1": 3.44, "0": 4.51, "-1": 5.63, "-2": 7.49, "-3": 8.84}, "formation_energy_with_fermi_level_in_mid_gap_eV": 0.59, "growth_for_these_energies": {"favours_the_defect": "most", "chemical_potentials_from_elements_at_0_K_eV": {"Li": -2.74, "Zr": -8.99}, "in_equilibrium_with": ["O₂ gas at 1000 K and 1 bar", "solid Li₂ZrO₃ from the Materials Project"]}, "unpaired_electrons": {"+2": 1, "+1": 0, "0": 1, "-1": 0, "-3": 0}, "capture_of_a_carrier": {"charge_before": -1, "captures": "electron", "zero_phonon_line_eV": 3.64, "relaxation_energy_eV": null, "mean_phonon_energy_meV": null, "huang_rhys_factor": null, "classical_barrier_to_nonradiative_capture_eV": null, "emission_peak_if_radiative_eV": null, "emission_width_at_300_K_eV": null}}, "bader_charges": {"method": "Bader's partition of r²SCAN's density in our DFT code, on VASP's structures and spins, in units of e. They are usually much smaller than formal charges.", "by_the_cell's_charge": {"+2": {"guest": 0.91, "atom_that_it_replaces": 2.69, "nearest_neighbours": [{"element": "O", "count": 5, "mean_charge": -1.15, "in_the_perfect_crystal": -1.35}]}, "+1": {"guest": 0.91, "atom_that_it_replaces": 2.69, "nearest_neighbours": [{"element": "O", "count": 5, "mean_charge": -1.21, "in_the_perfect_crystal": -1.35}]}, "0": {"guest": 0.91, "atom_that_it_replaces": 2.69, "nearest_neighbours": [{"element": "O", "count": 5, "mean_charge": -0.99, "in_the_perfect_crystal": -1.35}]}, "−1": {"guest": 0.91, "atom_that_it_replaces": 2.69, "nearest_neighbours": [{"element": "O", "count": 4, "mean_charge": -1.18, "in_the_perfect_crystal": -1.35}]}, "−3": {"guest": 0.92, "atom_that_it_replaces": 2.69, "nearest_neighbours": [{"element": "O", "count": 5, "mean_charge": -1.33, "in_the_perfect_crystal": -1.35}]}}}, "second_code": {"method": "Our DFT code repeated the stable states in r²SCAN as single points on VASP's structures and spins, with its own PAW files and its own energies of the elements. It then searched each for a lower electronic state, with the spin free and the atoms held. The structures, the band edges, any change in a larger supercell and any hydrogen-like estimate are taken from the first calculation, so those aren't checked.", "levels_above_valence_band": {"(+2/+1)": {"VASP_eV": 0.91, "dft_eV": 0.96, "difference_as_percent_of_the_gap": 0.9}, "(+1/0)": {"VASP_eV": 1.07, "dft_eV": 1.07, "difference_as_percent_of_the_gap": 0.1}, "(0/−1)": {"VASP_eV": 1.12, "dft_eV": 1.17, "difference_as_percent_of_the_gap": 0.8}, "(−1/−3)": {"VASP_eV": 1.61, "dft_eV": 1.61, "difference_as_percent_of_the_gap": 0.1}}, "formation_energy_from_the_elements_in_mid_gap": {"VASP_eV": 6.87, "dft_eV": 6.85, "difference_as_percent": -0.3}, "search_by_charge": {"+2": "It found no state more than 0.05 eV lower.", "+1": "It found no state more than 0.05 eV lower.", "0": "It found no state more than 0.05 eV lower.", "−1": "It found no state more than 0.05 eV lower.", "−3": "It found no state more than 0.05 eV lower."}}, "g0w0": {"method": "Our DFT code ran G₀W₀ from r²SCAN, without spin–orbit coupling, on the host's own cell, with a k-mesh of 3×3×3, and on the defect's closed shells, with the supercell's 96 sites and one k-point. A closed shell's quasiparticle gives the level with the atoms held, and our own code corrects that for the cell's size, taking its charge as a point. VASP's energy of the relaxation that follows is added where an electron leaves, and subtracted where one arrives. A level that takes several electrons at once is the mean of its steps. These levels weren't converged in the cell's size or checked against measurements, and a d or f level can depend strongly on the functional from which G₀W₀ starts.", "host's_gap_eV": 5.74, "levels": {"(+2/+1)": {"r²SCAN's_level_as_percent_of_HSE06's_gap": 17, "no_value_in_G₀W₀": "Some of the charge went to a band."}, "(+1/0)": {"r²SCAN's_level_as_percent_of_HSE06's_gap": 19, "G₀W₀'s_level_above_its_valence_band_eV": 1.42, "as_percent_of_its_gap": 25, "steps": [{"from_charge": 1, "to_charge": 0, "G₀W₀'s_level_with_the_atoms_held_eV": 5.15, "r²SCAN's_relaxation_energy_eV": 3.7, "change_in_a_larger_supercell_eV": -0.03}]}, "(0/−1)": {"r²SCAN's_level_as_percent_of_HSE06's_gap": 20, "doubt": "Our DFT code warned of this quasiparticle, or it mixes several of r²SCAN's orbitals.", "G₀W₀'s_level_above_its_valence_band_eV": 0.68, "as_percent_of_its_gap": 12, "steps": [{"from_charge": -1, "to_charge": 0, "G₀W₀'s_level_with_the_atoms_held_eV": 0.13, "r²SCAN's_relaxation_energy_eV": 0.54, "change_in_a_larger_supercell_eV": 0.01}]}, "(−1/−3)": {"r²SCAN's_level_as_percent_of_HSE06's_gap": 29, "G₀W₀'s_level_above_its_valence_band_eV": 1.6, "as_percent_of_its_gap": 28, "steps": [{"from_charge": -1, "to_charge": -2, "G₀W₀'s_level_with_the_atoms_held_eV": 5.67, "r²SCAN's_relaxation_energy_eV": 3.49, "change_in_a_larger_supercell_eV": 0.04, "doubt": "With the atoms held in the first supercell, the carrier may be mixed with its band, so this relaxation energy isn't settled, and the level is less sure."}, {"from_charge": -3, "to_charge": -2, "G₀W₀'s_level_with_the_atoms_held_eV": 0.42, "r²SCAN's_relaxation_energy_eV": 0.56, "change_in_a_larger_supercell_eV": 0.02}]}}}}, "HSE06": {"method": {"name": "HSE06 supercell at one k-point, with the atoms relaxed from where r²SCAN left them after a search in PBEsol, and also from where the other hybrid did, and corrected for its size, with r²SCAN's changes of energy in a larger supercell of 192 atoms", "program": "Our DFT code, after the semilocal runs in VASP 6.6.1, with our own scripts for the search, the relaxations and the size correction", "known_error": "As it's run here, against 18 measured levels of s and p elements on a site (13 in Si or Ge), this method was 0.08 eV off on average, or 9% of the gap (36% at worst), and mostly too high, where guessing mid-gap is 32% off. That passed our mark. The tests of the method as it's run here weren't blind: the calculation, and our rules for which values count, were refined after results on those cases had been seen, though nothing was fitted to them."}, "values": {"host_band_gap_eV": 5.53, "stable_charges": [2, 1, -1, -3], "further_charges_may_be_stable": true, "transition_levels": [{"charges": "+2/+1", "above_valence_band_eV": 0.96, "below_conduction_band_eV": 4.57}, {"charges": "+1/-1", "above_valence_band_eV": 1.28, "below_conduction_band_eV": 4.25}, {"charges": "-1/-3", "above_valence_band_eV": 1.73, "below_conduction_band_eV": 3.8}]}}, "DD-RSH-CAM": {"method": {"name": "DD-RSH-CAM supercell at one k-point, with the atoms relaxed from where r²SCAN left them after a search in PBEsol, and also from where the other hybrid did, and corrected for its size, with r²SCAN's changes of energy in a larger supercell of 192 atoms", "program": "Our DFT code, after the semilocal runs in VASP 6.6.1, with our own scripts for the search, the relaxations and the size correction", "known_error": "As it's run here, against 16 measured levels of s and p elements on a site (13 in Si or Ge), this method was 0.10 eV off on average, or 10% of the gap (42% at worst), and mostly too high, where guessing mid-gap is 31% off. That passed our mark. It gave no value for 2 more. The tests of the method as it's run here weren't blind: the calculation, and our rules for which values count, were refined after results on those cases had been seen, though nothing was fitted to them."}, "values": {"host_band_gap_eV": 6.48, "stable_charges": [2, 1, -1, -3], "further_charges_may_be_stable": true, "transition_levels": [{"charges": "+2/+1", "above_valence_band_eV": 1.66, "below_conduction_band_eV": 4.82}, {"charges": "+1/-1", "above_valence_band_eV": 1.97, "below_conduction_band_eV": 4.51}, {"charges": "-1/-3", "above_valence_band_eV": 2.39, "below_conduction_band_eV": 4.09}]}}}, "agreement": "The functionals r²SCAN, HSE06 and DD-RSH-CAM agree that this defect can turn positive (a donor level) or negative (an acceptor level), but not on its charges: in r²SCAN it is stable at a charge of +2, +1, 0, −1 and −3; in HSE06 and DD-RSH-CAM at +2, +1, −1 and −3. A level counts here however deep it is, and needn't dope the crystal. Further charges may be stable in HSE06 and DD-RSH-CAM. Of the levels that can be compared, (+2/+1) differs most: r²SCAN, HSE06 and DD-RSH-CAM put it 17%, 17% and 26% of the way up their gaps, and differ by 9% of the gap. These results aren't independent: the hybrids start from r²SCAN's structures and spins, or from each other's, and try no other charge, and r²SCAN takes HSE06's band edges.", "formation_energy_from_the_elements_in_mid_gap": {"about": "The guest comes from its element at 0 K, and any atom that it replaces returns to its own, so no compound limits their chemical potentials. The Fermi level is in the middle of HSE06's gap, and each method has its own lowest charge there. The elements have r²SCAN's structures and magnetic orders in each method, but for weak moments and moves worth under 0.05 eV, and any change that r²SCAN found in a larger supercell is added in each. Unless it's noted otherwise, the r²SCAN and rev-vdW-DF2 values are VASP's, shifted by our DFT code's difference from it on single points in r²SCAN. The HSE06 value comes from the same code and supercells as its levels, with no dispersion forces. The rev-vdW-DF2 value comes from single points in VASP on r²SCAN's structures and spins, at each charge within 0.5 eV of the lowest in r²SCAN. HSE06's and rev-vdW-DF2's formation energies haven't been checked against measurements. HSE06's value rests on elemental Zr, and a hybrid is poorly suited to a metal with partly filled d bands.", "r²SCAN": {"program": "VASP, shifted towards our DFT code", "charge": -3, "energy_eV": 6.85}, "HSE06": {"program": "our DFT code", "charge": -3, "energy_eV": 6.88, "by_charge_with_fermi_level_at_valence_band_top_eV": {"+2": 8.21, "+1": 9.16, "−1": 11.72, "−3": 15.17}}, "rev-vdW-DF2": {"program": "VASP, shifted towards our DFT code", "charge": -3, "energy_eV": 6.13}, "agreement": {"on_the_sign": "they agree", "spread_eV": 0.75, "spread_as_percent_of_the_mean_size": 11}}, "explaining_quantities": {"about": "These are for the first supercell, and the charges that came out stable, except those whose energy is only an estimate. Each functional relaxes from the last one's structure, and stops once it's predicted to gain under 8 meV more (16 in r²SCAN, after its first step), so distances may be a few hundredths of an Å off its own minimum, or still the last one's. One k-point can split bonds that should be equal, by as much as 6% for a soft centre in a narrow gap, and so a splitting of that size doesn't show a real distortion. A guest's move off its site may be false too. Orbitals are Kohn–Sham ones at the supercell's one k-point, which misses the band edges, and count from that functional's own valence-band top with no correction for the cell's charge, so they aren't transition levels. The nearest atoms needn't all be bonded.", "host_band_edges_on_r²SCAN's_structure_with_the_mean_potentials_aligned": {"r²SCAN": {"valence_band_top_eV": 0.0, "conduction_band_bottom_eV": 4.39}, "HSE06": {"valence_band_top_eV": -0.73, "conduction_band_bottom_eV": 4.77}}, "host_static_permittivity_in_r²SCAN_principal_values": [21.9, 27.6, 28.1], "r²SCAN": {"moments_and_shares": "within VASP's atomic spheres", "nearest_atoms_of_the_replaced_atom_Å": {"O": [2.04, 2.13, 2.14, 2.16, 2.16, 2.26, 2.26]}, "by_charge": {"+2": {"nearest_atoms_Å": {"O": [1.94, 1.98, 2.07, 2.07, 2.11, 2.55, 2.77]}, "guest_off_its_site_Å": 0.56, "largest_move_of_a_host_atom_Å": 1.16, "the_cell's_moment_μB": 1, "moment_on_the_guest_μB": 0.0, "highest_filled_orbital": {"eV": -0.03, "percent_on_the_guest": 0}, "lowest_empty_orbital": {"eV": 0.71, "percent_on_the_guest": 0}}, "+1": {"nearest_atoms_Å": {"O": [1.96, 1.99, 2.13, 2.13, 2.23, 2.47, 2.7]}, "guest_off_its_site_Å": 0.36, "largest_move_of_a_host_atom_Å": 0.95, "the_cell's_moment_μB": 0, "highest_filled_orbital": {"eV": 0.11, "percent_on_the_guest": 0}, "lowest_empty_orbital": {"eV": 3.63, "percent_on_the_guest": 0}}, "0": {"nearest_atoms_Å": {"O": [1.88, 1.96, 1.98, 2.09, 2.28, 2.53, 2.59]}, "guest_off_its_site_Å": 0.49, "largest_move_of_a_host_atom_Å": 1.08, "the_cell's_moment_μB": 1, "moment_on_the_guest_μB": 0.0, "highest_filled_orbital": {"eV": -0.03, "percent_on_the_guest": 0}, "lowest_empty_orbital": {"eV": 0.54, "percent_on_the_guest": 0}}, "-1": {"no_atom_moved_in_this_functional": true, "nearest_atoms_Å": {"O": [1.94, 1.95, 2.06, 2.32, 2.38, 2.39, 2.55]}, "guest_off_its_site_Å": 0.33, "largest_move_of_a_host_atom_Å": 0.96, "the_cell's_moment_μB": 0, "highest_filled_orbital": {"eV": 0.14, "percent_on_the_guest": 0}, "lowest_empty_orbital": {"eV": 3.97, "percent_on_the_guest": 0}}, "-3": {"no_atom_moved_in_this_functional": true, "nearest_atoms_Å": {"O": [2.01, 2.08, 2.14, 2.3, 2.39, 2.67, 2.68]}, "guest_off_its_site_Å": 0.33, "largest_move_of_a_host_atom_Å": 0.22, "the_cell's_moment_μB": 0, "highest_filled_orbital": {"eV": 0.05, "percent_on_the_guest": 0}, "lowest_empty_orbital": {"eV": 4.46, "percent_on_the_guest": 0}}}}, "HSE06": {"moments_and_shares": "Hirshfeld's and Voronoi's, in our DFT code", "nearest_atoms_of_the_replaced_atom_Å": {"O": [2.04, 2.13, 2.13, 2.15, 2.16, 2.26, 2.29]}, "by_charge": {"+2": {"nearest_atoms_Å": {"O": [1.94, 2.0, 2.06, 2.07, 2.14, 2.56, 2.86]}, "guest_off_its_site_Å": 0.62, "largest_move_of_a_host_atom_Å": 1.21, "the_cell's_moment_μB": 1, "moment_on_the_guest_μB": 0.01, "highest_filled_orbital": {"eV": -0.05, "percent_on_the_guest": 0}, "lowest_empty_orbital": {"eV": 2.33, "percent_on_the_guest": 1}}, "+1": {"nearest_atoms_Å": {"O": [1.97, 2.0, 2.13, 2.15, 2.25, 2.5, 2.72]}, "guest_off_its_site_Å": 0.38, "largest_move_of_a_host_atom_Å": 1.0, "the_cell's_moment_μB": 0, "highest_filled_orbital": {"eV": 0.12, "percent_on_the_guest": 0}, "lowest_empty_orbital": {"eV": 5.34, "percent_on_the_guest": 0}}, "-1": {"nearest_atoms_Å": {"O": [1.95, 1.95, 2.05, 2.3, 2.39, 2.4, 2.58]}, "guest_off_its_site_Å": 0.33, "largest_move_of_a_host_atom_Å": 1.0, "the_cell's_moment_μB": 0, "highest_filled_orbital": {"eV": 0.16, "percent_on_the_guest": 0}, "lowest_empty_orbital": {"eV": 5.48, "percent_on_the_guest": 0}}, "-3": {"nearest_atoms_Å": {"O": [2.02, 2.07, 2.15, 2.31, 2.39, 2.66, 2.71]}, "guest_off_its_site_Å": 0.33, "largest_move_of_a_host_atom_Å": 0.22, "the_cell's_moment_μB": 0, "highest_filled_orbital": {"eV": 0.01, "percent_on_the_guest": 0}, "lowest_empty_orbital": {"eV": 5.59, "percent_on_the_guest": 0}}}}, "DD-RSH-CAM": {"moments_and_shares": "Hirshfeld's and Voronoi's, in our DFT code", "nearest_atoms_of_the_replaced_atom_Å": {"O": [2.04, 2.12, 2.12, 2.13, 2.17, 2.26, 2.32]}, "by_charge": {"+3": {"is_settled": false, "nearest_atoms_Å": {"O": [1.84, 1.86, 2.0, 2.09, 2.41, 2.43, 2.49]}, "guest_off_its_site_Å": 0.76, "largest_move_of_a_host_atom_Å": 1.45, "the_cell's_moment_μB": 0, "highest_filled_orbital": {"eV": -0.03, "percent_on_the_guest": 0}, "lowest_empty_orbital": {"eV": 3.16, "percent_on_the_guest": 2}}, "+2": {"nearest_atoms_Å": {"O": [1.93, 2.01, 2.05, 2.06, 2.18, 2.58, 2.84]}, "guest_off_its_site_Å": 0.63, "largest_move_of_a_host_atom_Å": 1.25, "the_cell's_moment_μB": 1, "moment_on_the_guest_μB": 0.0, "highest_filled_orbital": {"eV": -0.04, "percent_on_the_guest": 0}, "lowest_empty_orbital": {"eV": 3.66, "percent_on_the_guest": 1}}, "+1": {"nearest_atoms_Å": {"O": [1.98, 2.01, 2.12, 2.16, 2.29, 2.53, 2.69]}, "guest_off_its_site_Å": 0.38, "largest_move_of_a_host_atom_Å": 1.03, "the_cell's_moment_μB": 0, "highest_filled_orbital": {"eV": 0.06, "percent_on_the_guest": 0}, "lowest_empty_orbital": {"eV": 6.36, "percent_on_the_guest": 0}}, "-1": {"nearest_atoms_Å": {"O": [1.95, 1.96, 2.06, 2.26, 2.41, 2.44, 2.64]}, "guest_off_its_site_Å": 0.34, "largest_move_of_a_host_atom_Å": 1.06, "the_cell's_moment_μB": 0, "highest_filled_orbital": {"eV": 0.06, "percent_on_the_guest": 0}, "lowest_empty_orbital": {"eV": 6.46, "percent_on_the_guest": 0}}, "-3": {"nearest_atoms_Å": {"O": [2.03, 2.05, 2.16, 2.35, 2.42, 2.66, 2.76]}, "guest_off_its_site_Å": 0.34, "largest_move_of_a_host_atom_Å": 0.24, "the_cell's_moment_μB": 0, "highest_filled_orbital": {"eV": 0.01, "percent_on_the_guest": 0}, "lowest_empty_orbital": {"eV": 6.55, "percent_on_the_guest": 0}}}}}, "structure": {"host": {"relaxed_in": "r²SCAN", "relaxed_by": "our DFT code", "cell": {"a": 5.286, "b": 5.072, "c": 5.097}, "sites": [["Zr", "4a", 0.0306, 0.2335, 0], ["O", "4a", 0.1342, 0.4323, 0.3583], ["O", "4a", 0.2294, 0.9637, 0.7512]], "starting_structure": "a calculated one from the Materials Project"}, "defect_in_r²SCAN": {"supercell_vectors_Å": [[10.572, 0.0, 0.0], [5.286, -10.144, 0.0], [5.286, 0.0, -10.195]], "the_16_nearest_atoms_from_the_guest_by_charge_Å": {"+2": [["O", -1.36, -0.49, 1.29], ["O", 0.29, 1.77, -0.83], ["O", 1.33, -0.89, 1.31], ["O", 1.29, -0.88, -1.35], ["O", -1.54, -0.52, -1.35], ["O", 1.66, 1.72, -0.9], ["O", 1.05, 1.81, 1.81], ["O", -0.71, -2.78, -0.69], ["Zr", -0.27, -1.78, 2.48], ["Zr", -0.18, -1.76, -2.52], ["Zr", -2.54, -1.77, -0.03], ["Zr", 2.7, -1.76, -0.04], ["O", -1.81, 2.21, 1.69], ["Zr", 2.41, 0.28, 2.62], ["O", 2.47, 2.09, 1.59], ["Zr", 2.43, 0.44, -2.64]], "+1": [["O", 0.09, 1.73, -0.92], ["O", -1.38, -0.68, 1.27], ["O", 1.25, -1.07, -1.36], ["O", 1.31, -1.07, 1.31], ["O", -1.59, -0.75, -1.38], ["O", 1.57, 1.6, -1.02], ["O", 1.07, 1.64, 1.85], ["Zr", -0.29, -1.98, 2.47], ["O", -0.76, -3.01, -0.72], ["Zr", -0.21, -1.96, -2.52], ["O", -1.84, 2.02, 1.69], ["Zr", -2.56, -1.97, -0.04], ["Zr", 2.66, -1.96, -0.05], ["Zr", 2.39, 0.1, 2.62], ["Zr", 2.36, 0.28, -2.63], ["O", 2.54, 1.97, 1.7]], "0": [["O", -1.45, -0.84, 0.85], ["O", 0.15, 1.49, -1.27], ["O", 1.29, -1.23, 0.86], ["O", 0.57, 1.19, 1.62], ["O", 1.5, 1.27, -1.16], ["O", 1.23, -1.26, -1.82], ["O", -1.64, -0.88, -1.81], ["Zr", -0.31, -2.12, 2.05], ["O", -2.04, 1.89, 1.32], ["Zr", 2.29, 0.19, 2.08], ["Zr", -2.61, -2.12, -0.46], ["Zr", 2.62, -2.12, -0.47], ["O", -0.82, -3.15, -1.16], ["Zr", -2.91, 0.16, 2.04], ["Zr", -0.3, 2.89, 2.14], ["Zr", -0.29, -2.1, -2.95]], "-1": [["O", -1.44, -0.84, 1.0], ["O", 0.05, 1.6, -1.11], ["O", 1.3, -1.21, 1.04], ["O", 0.57, 1.19, 1.9], ["O", 1.54, 1.4, -1.15], ["O", 1.19, -1.27, -1.63], ["O", -1.69, -0.94, -1.66], ["Zr", -0.31, -2.11, 2.22], ["O", -2.05, 1.9, 1.51], ["Zr", 2.29, 0.19, 2.28], ["Zr", 2.6, -2.13, -0.29], ["Zr", -2.63, -2.14, -0.28], ["O", -0.84, -3.18, -0.99], ["Zr", -0.3, -2.12, -2.79], ["Zr", -2.92, 0.16, 2.2], ["Zr", 2.29, 0.11, -2.88]], "-3": [["O", -0.86, 1.54, -0.97], ["O", 0.62, 0.81, 1.81], ["O", -1.41, -1.23, 1.04], ["O", 1.85, 0.87, -1.07], ["O", 1.33, -1.65, 1.1], ["O", 1.24, -1.73, -1.6], ["O", -1.64, -1.36, -1.62], ["O", -2.06, 1.51, 1.63], ["Zr", 2.32, -0.23, 2.29], ["Zr", -0.27, -2.52, 2.25], ["Zr", -0.28, 2.49, 2.33], ["Zr", -2.54, 2.46, -0.25], ["Zr", 2.31, -0.22, -2.75], ["Zr", 2.66, 2.46, -0.25], ["Zr", -0.28, 2.42, -2.69], ["Zr", -2.57, -2.55, -0.24]]}}}, "notes": {"on all the methods": ["Charges from +3 to −3 were calculated, in a supercell of 96 atoms whose images lie 10.6 Å apart. There, at one mean-value k-point, away from Γ, VASP relaxed 160 defect structures with PBEsol, and then, with r²SCAN, the best at each charge that the defect held. A relaxation stops, often at its first step in the second functional, once it is predicted to gain under 4 meV more in the first or 8 meV in the second (16 after its first step), and that gain is counted. One that runs out of steps may have up to 50 meV left. The size correction (after Kumagai and Oba) uses a static permittivity of 22 to 28 by axis. Of the structures in PBEsol, 56 began from random distortions, at charges of +2, +1, 0, −1, −2 and −3, and 31 of these came to no usable end. Where PBEsol left other forms near the best there, the lowest few were relaxed in r²SCAN too. Next, two in PBEsol began from the best structure of a nearby charge. Last, at +1, 16 in PBEsol began with two of the host's O atoms joined, which led to a lower state at a charge of +2 and +1. That stage, with its finds carried to nearby charges, lowered the first supercell's own state by 0.36 eV at +2 and 0.15 eV at +1.", "Only the nearest neighbours are listed, so longer bonds may be left out.", "Every value leaves out spin–orbit coupling, which in r²SCAN hardly changes the host's gap.", "The host was relaxed with its symmetry kept. On a coarser k-mesh that both codes took, VASP's gap with the supercell's PAW files differs from our DFT code's in HSE06 by +0.004 eV (+0.1%), and in DD-RSH-CAM by +0.013 eV (+0.2%).", "DD-RSH-CAM's share of exact exchange comes from the electronic permittivity in r²SCAN, and wasn't made self-consistent. Fitted to the screening in the random-phase approximation on r²SCAN's bands, its inverse range is 1.49 Å⁻¹.", "The search can still miss a lower structure. In 91 settled defects of a random sample, twelve further random starting structures at each charge that they held lowered the least energy at some Fermi level by over 0.1 eV in 11, in r²SCAN's first supercell. The median of those falls was 0.4 eV (17% of the gap), and the largest 1.9 eV. Counting unstable charges too, 27 of 424 states fell by over 0.1 eV. This record's values include no such further random structures.", "At a charge of +2 and +1, the search's last stage replaced its earlier state, for a gain of under 0.5 eV. That earlier state could still be the lower in a larger supercell or a hybrid.", "To scale any error here, 0.1 eV is 1.8% of this crystal's gap in HSE06. The tests and other runs of ours that the methods' notes cite mostly used earlier builds of the programs."], "on r²SCAN": ["Aligned by the mean electrostatic potential, HSE06's valence-band top lies 0.73 eV below r²SCAN's, and its conduction-band bottom 0.38 eV above r²SCAN's, whose gap is 4.39 eV with the supercell's settings. Unless it is said below, a deep level stays put while those edges move, so its depth changes by that edge's shift.", "With r²SCAN, VASP also relaxed the states that are stable or nearly so in a larger supercell, of 192 atoms whose images lie 14.4 Å apart, and corrected them likewise. That changed their energies by +0.04 eV at +2, +0.01 eV at +1, −0.02 eV at 0, 0.00 eV at −1, +0.04 eV at −2 and +0.05 eV at −3. The results include those changes, while the structures and the relaxation that follows a capture are the first cell's. Any other charge takes the change of the nearest one that was repeated. Counting from the valence-band top, the first cell alone gave (+2/+1) at 0.94 eV; (+1/0) at 1.10 eV; (0/−1) at 1.11 eV; (−1/−3) at 1.58 eV.", "The level (−1/−3) takes more than one electron at once (negative U), and there the charge −2 lies 0.25 eV higher.", "At a charge of −3, it has 5 O at 2.01 to 2.39 Å, where Zr had 7 O at 2.04 to 2.27 Å (of which 2 O are now 2.67 Å away), and lies 0.3 Å off the site. At a charge of −1, it has 4 O at 1.94 to 2.32 Å, where Zr had 7 O at 2.04 to 2.27 Å (of which 3 O are now 2.38 to 2.55 Å away), and lies 0.3 Å off the site, and one O atom has moved 1.0 Å off its site, and two O have formed a bond of 1.51 Å. At a charge of 0, with one unpaired electron and 79% of the atoms' spin on two O, it has 5 O at 1.88 to 2.28 Å, where Zr had 7 O at 2.04 to 2.27 Å (of which 2 O are now 2.53 to 2.59 Å away), and lies 0.5 Å off the site, and one O atom has moved 1.1 Å off its site, and two O have formed a bond of 1.37 Å. At a charge of +1, it has 5 O at 1.96 to 2.23 Å, where Zr had 7 O at 2.04 to 2.27 Å (of which 2 O are now 2.47 to 2.70 Å away), and lies 0.4 Å off the site, and 2 O atoms have moved 0.8 to 0.9 Å off their sites, and two O have formed a bond of 1.49 Å. At a charge of +2, with one unpaired electron and 74% of the atoms' spin on two O, it has 5 O at 1.94 to 2.11 Å, where Zr had 7 O at 2.04 to 2.27 Å (of which 2 O are now 2.55 to 2.77 Å away), and lies 0.6 Å off the site, and 2 O atoms have moved 0.9 to 1.2 Å off their sites, and two O have formed a bond of 1.37 Å.", "At a charge of −1 the defect can capture an electron from the conduction-band bottom, which frees 3.64 eV. The atoms then move, by 5.1 amu^½ Å in mass-weighted distance. Any error in HSE06's gap passes into these energies. This capture is at the level (−1/−2), 1.86 eV above the valence-band top and 3.64 eV below the conduction-band bottom. That isn't among the levels above, since the state at a charge of −2 misses being stable by 0.25 eV where it comes nearest. In that state, with one unpaired electron and 72% of the atoms' spin on one O, it has 5 O at 2.02 to 2.28 Å, where Zr had 7 O at 2.04 to 2.27 Å (of which 2 O are now 2.53 to 2.64 Å away), and lies 0.3 Å off the site. With the atoms held, the captured electron's level lies near its band as the supercell's own run has that, which needn't be at the edge from which these energies count. So it may be mixed with that band's states, which would weaken the forces, and the relaxation energy, the phonons' energy, the Huang–Rhys factor, the barrier and any emission aren't settled. The electron is taken from its band's edge, though by this method it first traps itself in this crystal, by perhaps 0.28 eV, which would lower the zero-phonon line by as much. In our tests of an earlier version of this method in GaN, emission peaks were 0.15 to 0.9 eV too low, or 4 to 26% of its gap.", "With the Fermi level at the valence-band top, the formation energy is 4.00 eV at a charge of +3. By these runs that charge is never stable, and in a larger cell the defect may not keep it.", "O₂ is taken as no richer than at 1000 K and 1 bar, and all else is at 0 K. With the Fermi level less than 2.55 eV below the conduction-band bottom its energy is below zero, so it would form until it had pushed the Fermi level back.", "The charges +1 and 0 are stable by 0.08 eV at most, which is within this method's error, so they may not all be stable. HSE06 often makes so wide a gap too narrow, by a few tenths of an eV or, in the widest, by over 2 eV, so levels may lie further from one edge or both than is given, and one just inside the true gap may be missed. The edges' error also passes into the formation energies of charged states, and of those with a shallow or localised carrier.", "The chemical potentials rest on energies at 0 K in r²SCAN, by our DFT code, of the elements, the host and any competing phases, each relaxed within its symmetry and searched for lower magnetic states in small cells. Those phases were picked from lists of known and predicted crystals by earlier calculations and learned potentials' estimates, so one may have been missed. Unmeasured cells that seem to be only the host with a little of the guest weren't counted.", "Between the charges +2 and +1 this Li's Bader charge changes by only 0.01 e, so the carriers that make that difference probably lie mostly on the host's atoms.", "Between the charges +1 and 0 this Li's Bader charge changes by only 0.01 e, so the carriers that make that difference probably lie mostly on the host's atoms.", "Between the charges 0 and −1 this Li's Bader charge changes by only 0.01 e, so the carriers that make that difference probably lie mostly on the host's atoms.", "Between the charges −1 and −3 this Li's Bader charge changes by only 0.01 e, so the carriers that make that difference probably lie mostly on the host's atoms.", "This Li has no valence electron left to give once the defect's charge is −3, so at −1 and +1 the further holes are on the host's atoms."], "on HSE06": ["Our DFT code then relaxed the perfect cell and eight of the defect's structures in HSE06, on the same lattice. The perfect cell's atoms moved by up to 0.02 Å, which gained 0.05 eV, and the defect's structures were given the same moves beforehand. The valence-band top and the gap of 5.53 eV are HSE06's by our DFT code for the crystal's own cell, whose atoms were relaxed likewise, but on a k-mesh and with its symmetry kept. That widened the gap by 0.03 eV.", "At each structure's end our DFT code searched for a lower electronic state, with the net spin free. The atoms were held in that search, so it can miss a state that is lower only once they have moved. For the states that count it found none more than 0.03 eV lower.", "At a charge of +3 the defect was also relaxed from the structure and spin that it has in DD-RSH-CAM, which gave the state that counts, whose gain on relaxing is from there.", "With r²SCAN, VASP also relaxed the states that are stable or nearly so in a larger supercell, of 192 atoms whose images lie 14.4 Å apart, and corrected them likewise. That changed their energies by +0.04 eV at +2, +0.01 eV at +1, −0.02 eV at 0, 0.00 eV at −1, +0.04 eV at −2 and +0.05 eV at −3. HSE06 wasn't run in that cell, and its energies at those charges are given the same changes. Any other charge takes the change of the nearest one that was repeated.", "As the Fermi level rises through the gap, the defect's charge goes from +2 to +1, then −1, then −3. (+2/+1) lies 0.96 eV above the valence-band top and 4.57 eV below the conduction-band bottom. (+1/−1) lies 1.28 eV above the valence-band top and 4.25 eV below the conduction-band bottom. It takes more than one electron at once, but there the charge 0 lies 0.07 eV higher, so near that a negative U isn't shown. (−1/−3) lies 1.73 eV above the valence-band top and 3.80 eV below the conduction-band bottom. It takes more than one electron at once (negative U), and there the charge −2 lies 0.42 eV higher.", "Counting from the valence-band top, the study from r²SCAN's energies, in HSE06's gap of 5.50 eV on r²SCAN's structure, has (+2/+1) at 0.91 eV; (+1/0) at 1.07 eV; (0/−1) at 1.12 eV; (−1/−3) at 1.61 eV.", "At a charge of −3, it has 5 O at 2.02 to 2.39 Å, where Zr had 7 O at 2.04 to 2.29 Å (of which 2 O are now 2.66 to 2.71 Å away), and lies 0.3 Å off the site. At a charge of −1, it has 4 O at 1.95 to 2.30 Å, where Zr had 7 O at 2.04 to 2.29 Å (of which 3 O are now 2.39 to 2.58 Å away), and lies 0.3 Å off the site, and one O atom has moved 1.0 Å off its site, and two O have formed a bond of 1.46 Å. At a charge of +1, it has 5 O at 1.97 to 2.25 Å, where Zr had 7 O at 2.04 to 2.29 Å (of which 2 O are now 2.50 to 2.72 Å away), and lies 0.4 Å off the site, and 2 O atoms have moved 0.8 to 1.0 Å off their sites, and two O have formed a bond of 1.45 Å. At a charge of +2, with one unpaired electron and 87% of the atoms' spin on two O, it has 5 O at 1.94 to 2.14 Å, where Zr had 7 O at 2.04 to 2.29 Å (of which 2 O are now 2.56 to 2.86 Å away), and lies 0.6 Å off the site, and one O atom has moved 1.2 Å off its site, and two O have formed a bond of 1.31 Å.", "At a charge of +3 it can rearrange, but the best such structure that was found misses being stable by 0.32 eV where it comes nearest: it has 5 O at 1.82 to 2.29 Å, where Zr had 7 O at 2.04 to 2.29 Å (of which 2 O are now 2.39 to 2.51 Å away), and lies 0.7 Å off the site, and 4 O atoms have moved 0.7 to 1.0 Å off their sites, and two O have formed a bond of 1.37 Å.", "The defect's own relaxation in HSE06 gained 0.10 eV at +3, 0.14 eV at +2, 0.08 eV at +1, 0.10 eV at 0, 0.05 eV at −1, 0.04 eV at −2 and 0.02 eV at −3.", "The following capture's numbers are only for information, and aren't settled, since one of its two states isn't counted as stable. At a charge of −1 the defect can capture an electron from the conduction-band bottom, which frees 3.38 eV. The atoms then move, by 5.3 amu^½ Å in mass-weighted distance, and give 3.68 eV to phonons, which is more than that, so it gives off no light. Of that relaxation, 0.26 eV is the correction for the cell's size, mostly for the ions' polarisation beyond it. The motion and its forces are only those within the cell. By the forces that set off that motion, the phonons' mean energy is 30 meV, and so the Huang–Rhys factor is 123. The two states' parabolas cross 0.01 eV up, which is the classical barrier to capture without light. Any error in HSE06's gap passes into these energies. This capture is at the level (−1/−2), 2.15 eV above the valence-band top and 3.38 eV below the conduction-band bottom. That isn't among the levels above, since the state at a charge of −2 misses being stable by 0.42 eV where it comes nearest. In that state, with one unpaired electron and 82% of the atoms' spin on one O, it has 5 O at 2.05 to 2.32 Å, where Zr had 7 O at 2.04 to 2.29 Å (of which 2 O are now 2.54 to 2.69 Å away), and lies 0.3 Å off the site.", "HSE06 often makes so wide a gap too narrow, by a few tenths of an eV or, in the widest, by over 2 eV, so levels may lie further from one edge or both than is given, and one just inside the true gap may be missed.", "The search can miss holes that are trapped on separate anions, and the hybrid was given a further start for them only where its notes say so, on one choice of atoms. So a state with several holes may lie lower than any here, by some tenths of an eV or more, which would move or add levels on the valence band's side.", "This Li has no valence electron left to give once the defect's charge is −3, so at −1 and +1 the further holes are on the host's atoms."], "on DD-RSH-CAM": ["Our DFT code then relaxed the perfect cell and eight of the defect's structures in DD-RSH-CAM, on the same lattice. The perfect cell's atoms moved by up to 0.06 Å, which gained 0.20 eV, and the defect's structures were given the same moves beforehand. The valence-band top and the gap of 6.48 eV are DD-RSH-CAM's by our DFT code for the crystal's own cell, whose atoms were relaxed likewise, but on a k-mesh and with its symmetry kept. That widened the gap by 0.08 eV. DD-RSH-CAM's share of exact exchange falls from 100% at short range to 20% at long range, which is the inverse of the crystal's electronic permittivity, and is half way between at 0.3 Å. Where a band edge is made of d levels whose shell isn't full, DD-RSH-CAM's gap can be far too wide: by 1 to 3 eV in the monoxides from MnO to NiO (Liu et al., 2020, J. Phys.: Condens. Matter 32, 015502). In our tests it is 0.7 eV too wide in TiO₂, whose shell is empty, and in LiCoO₂, whose cobalt has no moment, it is 6.5 eV where HSE06 gives 4.2.", "A charge of +3 isn't counted, since its last carriers may belong to the host, and stay near the defect only in so small a cell. But it may be a real state of the defect.", "At each structure's end our DFT code searched for a lower electronic state, with the net spin free. The atoms were held in that search, so it can miss a state that is lower only once they have moved. For the states that count it found none more than 0.03 eV lower.", "At a charge of +3 the defect was also relaxed from the structure and spin that it has in HSE06, which gave the state that counts, whose gain on relaxing is from there.", "With r²SCAN, VASP also relaxed the states that are stable or nearly so in a larger supercell, of 192 atoms whose images lie 14.4 Å apart, and corrected them likewise. That changed their energies by +0.04 eV at +2, +0.01 eV at +1, −0.02 eV at 0, 0.00 eV at −1, +0.04 eV at −2 and +0.05 eV at −3. DD-RSH-CAM wasn't run in that cell, and its energies at those charges are given the same changes. Any other charge takes the change of the nearest one that was repeated.", "As the Fermi level rises through the gap, the defect's charge seems to go from +3 to +2, then +1, then −1, then −3. (+3/+2) isn't settled, and came out 0.25 eV above the valence-band top and 6.23 eV below the conduction-band bottom. (+2/+1) lies 1.66 eV above the valence-band top and 4.82 eV below the conduction-band bottom. (+1/−1) lies 1.97 eV above the valence-band top and 4.51 eV below the conduction-band bottom. It takes more than one electron at once, but there the charge 0 lies 0.04 eV higher, so near that a negative U isn't shown. (−1/−3) lies 2.39 eV above the valence-band top and 4.09 eV below the conduction-band bottom. It takes more than one electron at once (negative U), and there the charge −2 lies 0.25 eV higher.", "Counting from the valence-band top, the study from r²SCAN's energies, in HSE06's gap of 5.5 eV, has (+2/+1) at 0.91 eV; (+1/0) at 1.07 eV; (0/−1) at 1.12 eV; (−1/−3) at 1.61 eV. That puts (+2/+1) 4.59 eV, (+1/0) 4.43 eV, (0/−1) 4.38 eV and (−1/−3) 3.89 eV below HSE06's conduction-band bottom.", "At a charge of −3, it has 5 O at 2.03 to 2.42 Å, where Zr had 7 O at 2.03 to 2.33 Å (of which 2 O are now 2.66 to 2.76 Å away), and lies 0.3 Å off the site. At a charge of −1, it has 4 O at 1.95 to 2.26 Å, where Zr had 7 O at 2.03 to 2.33 Å (of which 3 O are now 2.41 to 2.64 Å away), and lies 0.3 Å off the site, and one O atom has moved 1.1 Å off its site, and two O have formed a bond of 1.44 Å. At a charge of +1, it has 5 O at 1.98 to 2.29 Å, where Zr had 7 O at 2.03 to 2.33 Å (of which 2 O are now 2.53 to 2.69 Å away), and lies 0.4 Å off the site, and 2 O atoms have moved 0.8 to 1.0 Å off their sites, and two O have formed a bond of 1.44 Å. At a charge of +2, with one unpaired electron and 91% of the atoms' spin on two O, it has 5 O at 1.93 to 2.18 Å, where Zr had 7 O at 2.03 to 2.33 Å (of which 2 O are now 2.58 to 2.84 Å away), and lies 0.6 Å off the site, and one O atom has moved 1.3 Å off its site, and two O have formed a bond of 1.30 Å. At a charge of +3, it has 5 O at 1.84 to 2.43 Å, where Zr had 7 O at 2.03 to 2.33 Å (of which 2 O are now 2.41 to 2.49 Å away), and lies 0.8 Å off the site, and one O atom has moved 1.5 Å off its site, and two O have formed a bond of 1.27 Å.", "The defect's own relaxation in DD-RSH-CAM gained 0.16 eV at +3, 0.29 eV at +2, 0.18 eV at +1, 0.19 eV at 0, 0.11 eV at −1, 0.09 eV at −2 and 0.05 eV at −3.", "The following capture's numbers are only for information, and aren't settled, since one of its two states isn't counted as stable. At a charge of −1 the defect can capture an electron from the conduction-band bottom, which frees 3.84 eV. The atoms then move, by 5.4 amu^½ Å in mass-weighted distance, and give 3.90 eV to phonons, which is more than that, so it gives off no light. Of that relaxation, 0.25 eV is the correction for the cell's size, mostly for the ions' polarisation beyond it. The motion and its forces are only those within the cell. By the forces that set off that motion, the phonons' mean energy is 25 meV, and so the Huang–Rhys factor is 156. The two states' parabolas cross 0.00 eV up, which is the classical barrier to capture without light. Any error in DD-RSH-CAM's gap passes into these energies. This capture is at the level (−1/−2), 2.64 eV above the valence-band top and 3.84 eV below the conduction-band bottom. That isn't among the levels above, since the state at a charge of −2 misses being stable by 0.25 eV where it comes nearest. In that state, with one unpaired electron and 86% of the atoms' spin on one O, it has 5 O at 2.07 to 2.36 Å, where Zr had 7 O at 2.03 to 2.33 Å (of which 2 O are now 2.53 to 2.74 Å away), and lies 0.3 Å off the site.", "That near the valence-band top, and at so high a charge, (+3/+2) may not lie in the gap at all, given the error of the correction for the cell's size.", "The search can miss holes that are trapped on separate anions, and the hybrid was given a further start for them only where its notes say so, on one choice of atoms. So a state with several holes may lie lower than any here, by some tenths of an eV or more, which would move or add levels on the valence band's side.", "This Li has no valence electron left to give once the defect's charge is −3, so at −1, +1 and +3 the further holes are on the host's atoms."]}, "run_times": ["HSE06 single point, with a search for lower states, in our DFT code (96 atoms): 16 s on one H200.", "HSE06 relaxation, with a search for lower states, in our DFT code (96 atoms): 32 s on one H200.", "HSE06 band edges of the host in our DFT code (12 atoms): 16 s on 16 vCPUs (AMD EPYC).", "HSE06 relaxation of the host's own cell in our DFT code (12 atoms): 37 s on 8 vCPUs (AMD EPYC).", "HSE06 band edges of the host in our DFT code (12 atoms): 73 s on 8 vCPUs (Intel Xeon).", "HSE06 relaxation, with a search for lower states, in our DFT code, 8 runs (96 atoms): 703 to 3,229 s each on 8 vCPUs (AMD EPYC, Intel Xeon).", "DD-RSH-CAM single point, with a search for lower states, in our DFT code (96 atoms): 27 s on one H200.", "DD-RSH-CAM relaxation, with a search for lower states, in our DFT code (96 atoms): 19 s on one H200.", "DD-RSH-CAM band edges of the host in our DFT code (12 atoms): 26 s on 16 vCPUs (AMD EPYC).", "DD-RSH-CAM relaxation of the host's own cell in our DFT code (12 atoms): 79 s on 8 vCPUs (AMD EPYC).", "DD-RSH-CAM band edges of the host in our DFT code (12 atoms): 36 s on 8 vCPUs (AMD EPYC).", "DD-RSH-CAM relaxation, with a search for lower states, in our DFT code, 9 runs (96 atoms): 1,470 to 6,813 s each on 8 vCPUs (AMD EPYC, Intel Xeon).", "HSE06 single point, with a search for lower states, in our DFT code (96 atoms): 1,104 s on 8 vCPUs (AMD EPYC).", "DD-RSH-CAM single point, with a search for lower states, in our DFT code (96 atoms): 5,475 s on 8 vCPUs (Intel Xeon).", "HSE06 single point of a reference in our DFT code, 2 runs (1 to 2 atoms): 10 to 41 s each on 8 vCPUs (AMD EPYC).", "r²SCAN single point, with a search for lower states, in our DFT code, 6 runs (96 atoms): 60 to 129 s each on 8 vCPUs (AMD EPYC, Intel Xeon).", "r²SCAN single point of a reference in our DFT code, 2 runs (1 to 2 atoms): 3 to 8 s each on 8 vCPUs (AMD EPYC).", "G₀W₀ of the host in our DFT code (12 atoms): 18 s on 16 vCPUs (AMD EPYC).", "G₀W₀ of a doped supercell in our DFT code, 3 runs (96 atoms): 75 to 138 s each on 16 vCPUs (AMD EPYC, Intel Xeon)."]}